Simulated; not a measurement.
{"formula": "MgHg3S4", "space_group": "P-43m", "property": "point defect", "of": {"defect": "Al on Mg's site"}, "method": {"name": "HSE06 supercell at one k-point, with the atoms held where r²SCAN+rVV10 left them after a search in PBEsol, and corrected for its size", "program": "VASP 6.6.1, with our DFT code for the band gap and the permittivities, and pydefect 0.10.1 for the correction"}, "notes": ["Charges from +1 to −1 were calculated, in a supercell of 48 atoms whose images lie 10.1 Å apart. There, at one mean-value k-point, away from Γ, VASP relaxed nine defect structures with PBEsol, and then, with r²SCAN+rVV10, the best at each charge that the defect held. A relaxation stops, often at its first step in the second functional, once it is predicted to gain under 4 meV more in the first or 8 meV in the second, and that gain is counted. One that runs out of steps may have up to 50 meV left. The size correction (after Kumagai and Oba) uses a static permittivity of 16.6.", "Only the nearest neighbours are listed, so longer bonds may be left out.", "A shallow level's depth isn't the hybrid's own, since the model takes its mass and permittivity from the study in r²SCAN.", "The remaining notes are on the crystal's structure and ground state.", "Without spin–orbit coupling, a narrow gap in r²SCAN+rVV10 of a compound of Sb, Te, Hg or Tl can be too wide as well as too narrow."], "caution": "Some of these results are doubtful; see the notes after them.", "values": {"host_band_gap_eV": 1.37, "stable_charges": [1, 0], "further_charges_may_be_stable": true, "transition_levels": [{"charges": "+1/0", "above_valence_band_eV": 1.37, "below_conduction_band_eV": 0.0, "kind": "shallow donor"}]}, "structure": {"cell": {"a": 5.83}, "sites": [["Mg", "1a", 0, 0, 0], ["Hg", "3c", 0, 0.5, 0.5], ["S", "4e", 0.2422, 0.2422, 0.2422]], "relaxed_in": "r²SCAN+rVV10", "starting_structure": "a calculated one from the Alexandria database"}, "ground_state": {"method": "r²SCAN+rVV10", "program": "our DFT code", "energy_above_hull_meV_per_atom": 54, "magnetic_order": "none"}, "notes_on_the_results": {"notes": ["VASP then ran HSE06 on two of the defect's structures and on the perfect cell, with the atoms held. Those are the states that were stable in r²SCAN or might become so, and the hybrid hasn't tested any other charge. The valence-band top is the perfect cell's highest level, moved by r²SCAN's step from its k-point to the true top, and the gap of 1.4 eV is HSE06's by our DFT code. These values leave out spin–orbit coupling, which narrows the ground state's gap by 0.03 eV.", "As the Fermi level rises through the gap, the defect's charge goes from +1 to 0. (+1/0) is shallow: no deeper state of its electron was found, and a hydrogen-like model with a calculated band mass of 0.12 free-electron masses binds it by under 0.01 eV. No negative state was found to be stable in the gap.", "Counting from the valence-band top, the study from r²SCAN+rVV10's energies, in the same gap, has (+1/0) shallow, under 0.01 eV from the conduction-band bottom by a hydrogen-like model.", "At a charge of +1, it has 4 S at 2.28 Å, where Mg had 4 S at 2.45 Å.", "At a charge of −1 the extra electrons spread widely from each of the search's usual starting structures that settled in PBEsol, whose conduction band lies too low. So three distorted starting structures were relaxed again at a k-point where that band lies 0.31 eV higher. None gave a settled structure with those electrons localised in the gap. A DX centre isn't ruled out."], "on_the_method": {"known_error": "Twenty donors' levels were 0.13 eV from measured ones on average, but the eight deeper than 0.1 eV were 0.3 off and the worst 1.2."}}, "run_times": {"this_property": ["Our DFT code, r²SCAN single point, 2 runs (8 atoms): 7 s (54 k-points) and 13 s (256 k-points) on 4 vCPUs (Intel Xeon).", "Our DFT code, r²SCAN single point with band energies, 2 runs (8 atoms, 108 k-points): 5 s (bands at 3 k-points) and 9 s (bands at 51 k-points) on 4 vCPUs.", "Our DFT code, HSE06 single point (8 atoms, 5×5×5 k-mesh): 22 s on 16 vCPUs (AMD EPYC).", "Our DFT code, r²SCAN single point with band energies (8 atoms, 5×5×5 k-mesh, bands at 4 k-points): 6 s on 4 vCPUs (AMD EPYC).", "Our DFT code, r²SCAN DFPT Γ-point phonons, permittivity and Born charges with their ground state (8 atoms, 108 k-points, 9×9×9 k-mesh for the density and further k-points of its own for the field's response): 50 s on 16 vCPUs (AMD EPYC).", "pydefect, finite-size charge corrections, 10 runs: 2 to 3 s each on 4 vCPUs, summing to 26 s.", "Its runs, timed or not, include those on the perfect crystal, and the semilocal search for the defect's structures."]}}